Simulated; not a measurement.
{"formula": "Cu3Mn2F12·12H2O", "space_group": "P-1", "property": "surface energy and band edges", "of": {"face": "(1 0 1)", "terminations": ["4 H, with 2 F at 0.27 Å beneath it as cut", "FH2O, with O at 0.30 Å beneath it as cut"]}, "method": {"name": "r²SCAN+U (U = 1.7 eV on Mn) on a slab, with HSE06 for the band edges that are marked so", "program": "dft", "known_error": "Magnets with a gap are untested, and on ten faces of other crystals ionisation energies were on average 0.8 eV too low in r²SCAN and 0.4 eV off in HSE06, and up to 1.7 and 1.1 too low. No slab in those tests had a U."}, "notes": ["The slab was started in the crystal's magnetic order, and no other was tried at the face.", "The band edges are the crystal's own, and leave out the face's states in the gap, which either side may hold.", "The moments are sizes, for each element's outermost atoms, however deep those lie. Each is within a sphere whose radius is about 0.4 of its atom's shortest bond, so a change in that bond at the face changes the value by that alone.", "The slab's two sides differ, so its energy and stress are their means, and any pair of numbers is in the order of the terminations.", "The slab is bare and stoichiometric. A learned potential (PET-OMat) chose its cut and starting positions, from which r²SCAN+U relaxed it, with its middle held. A reconstruction may have been missed.", "The remaining notes are on the crystal's structure and ground state.", "r²SCAN+U can choose the wrong magnetic order, or give one to a crystal that really has none."], "caution": "Some of these results are doubtful; see the notes after them.", "values": {"mean_surface_energy_J_per_m2": 0.39, "ionisation_energy_eV": [5.83, 6.85], "electron_affinity_eV": [4.41, 5.43], "ionisation_energy_hse06_eV": [7.28, 8.31], "electron_affinity_hse06_eV": [3.58, 4.61], "empty_surface_states_below_conduction_bottom_eV": 0.8, "mean_tensile_surface_stress_averaged_over_directions_N_per_m": 0.6, "outer_atoms_move_out_from_slab_middle_A": [{"H": {"least": -0.45, "greatest": 0.25}}, {"H": 0.09, "F": -0.06, "O": 0.21}], "moment_within_spheres_of_topmost_atoms_μB": [{"Cu": 0.74, "Mn": 3.29}, {"Cu": 0.74, "Mn": 3.17}], "their_moment_within_spheres_in_the_crystal_μB": [{"Cu": 0.76, "Mn": 3.29}, {"Cu": 0.75, "Mn": 3.29}]}, "structure": {"cell": {"a": 7.455, "b": 7.535, "c": 8.091, "alpha": 89.66, "beta": 88.44, "gamma": 86.76}, "sites": [["Cu", "1a", 0, 0, 0], ["Cu", "1e", 0.5, 0.5, 0], ["Cu", "1f", 0.5, 0, 0.5], ["Mn", "1d", 0.5, 0, 0], ["Mn", "1g", 0, 0.5, 0.5], ["O", "2i", 0.0341, 0.2321, 0.1033], ["O", "2i", 0.0749, 0.0995, 0.7856], ["O", "2i", 0.2481, 0.966, 0.4496], ["O", "2i", 0.2561, 0.5142, 0.9071], ["O", "2i", 0.425, 0.5964, 0.2144], ["O", "2i", 0.4815, 0.2431, 0.4144], ["H", "2i", 0.0168, 0.2153, 0.7585], ["H", "2i", 0.022, 0.2261, 0.2272], ["H", "2i", 0.1571, 0.2657, 0.0802], ["H", "2i", 0.2067, 0.1098, 0.7755], ["H", "2i", 0.1649, 0.0712, 0.4392], ["H", "2i", 0.1801, 0.8796, 0.5126], ["H", "2i", 0.1677, 0.6118, 0.9316], ["H", "2i", 0.2573, 0.499, 0.7868], ["H", "2i", 0.2957, 0.6013, 0.2433], ["H", "2i", 0.3968, 0.3269, 0.4724], ["H", "2i", 0.4506, 0.2452, 0.2968], ["H", "2i", 0.4687, 0.7168, 0.2278], ["F", "2i", 0.0039, 0.235, 0.4128], ["F", "2i", 0.0873, 0.582, 0.2941], ["F", "2i", 0.2305, 0.4553, 0.5755], ["F", "2i", 0.2834, 0.902, 0.0274], ["F", "2i", 0.4029, 0.2217, 0.1009], ["F", "2i", 0.4218, 0.1033, 0.7707]], "relaxed_in": "r²SCAN+U (U = 1.7 eV on Mn)", "starting_structure": "a measured one from the Crystallography Open Database", "slab": {"atoms": 159, "thickness_A": 16.7, "surface_cell": {"a": 7.54, "b": 10.85, "gamma": 92.0}}}, "ground_state": {"method": "r²SCAN+U", "program": "dft", "energy_above_hull_meV_per_atom": 0, "magnetic_order": "ferrimagnetic", "kind_of_order_is_decided_in_this_method": false}, "notes_on_the_results": {"notes": ["Relaxing moves H atoms by up to 1.9 Å, so the values are of a face that has rearranged, and may no longer end as it was cut.", "In HSE06 the crystal and the slab may have their open shells in different states, so its band edges are less sure.", "The cut breaks 2.4 Cu–O (1.96 to 1.98 Å), 2.4 Mn–F (1.85 to 2.09 Å) and 1.2 Cu–F (2.21 Å) bonds per nm², besides 3.7 H–F (1.51 to 1.65 Å) contacts and 2.4 H···F (1.73 to 1.86 Å) hydrogen bonds, for the two new faces together.", "In the slab's middle, the orbitals that have a U started from the crystal's own filling. Near its faces they went on from a thinner slab's, which had started from that too. The free atoms were slightly shaken. Some or all of the outer Mn ions ended in another filling than the crystal's. The outer ions' other fillings weren't searched, and one may lie lower.", "Another cut of this face, which the learned potential puts about as low or lower, wasn't calculated to the end or failed a check.", "The remaining notes are on the crystal's structure and ground state.", "The magnetic order is undecided, since the lowest states are too close to rank with confidence.", "The gap depends on the order: in r²SCAN+U and on the same k-points, another state, with opposed spins and no net moment, has a gap that is 0.10 eV wider.", "The crystal has moments on Cu, which has no U, and in our tests on such compounds the gap in r²SCAN+U was typically a third of HSE06's."]}, "run_times": {"this_property": ["The learned potential PET-OMat, first guess at the structure, which DFT may not use (53 atoms): 20 s on 4 vCPUs (AMD EPYC).", "The learned potential PET-OMat, screening and relaxations of candidate slabs, 8 runs: from 10 s (at most 96 atoms) to 20 min (at most 200 atoms, 12 faces) on 16 vCPUs (AMD EPYC), summing to 40 min.", "r²SCAN+U single point, 34 runs (spin-polarised): from 25 s (53 atoms, 3×3×3 k-mesh) to 42 min (159 atoms, 64 k-points, cell with vacuum) on 16 vCPUs, summing to 4.6 h.", "r²SCAN+U relaxation in a fixed cell, 15 runs (spin-polarised): from 39 s (53 atoms, 30 k-points, 7 steps) to 24 min (159 atoms, 25 k-points, cell with vacuum, 10 steps) on 16 vCPUs, summing to 94 min.", "r²SCAN+U relaxation in a fixed cell (53 atoms, 576 k-points, spin-polarised, 7 steps): 10 min on 32 vCPUs (Intel Xeon).", "r²SCAN+U single point with band energies, 4 runs (spin-polarised): from 13 s (53 atoms, 16 k-points, bands at 1 k-point) to 9.8 min (159 atoms, 64 k-points, bands at 20 k-points, cell with vacuum) on 16 vCPUs (AMD EPYC), summing to 20 min.", "HSE06 single point with band energies (53 atoms, 16 k-points, bands at 1 k-point, spin-polarised): 1.9 min on 16 vCPUs (AMD EPYC).", "HSE06 single point, 2 runs (106 atoms, 6 k-points, spin-polarised, cell with vacuum): 82 to 86 min each on 32 vCPUs (Intel Xeon).", "Together these used 210 vCPU-hours.", "These runs were for 8 cuts of its faces together."]}}